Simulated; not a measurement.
{"formula": "La2Se2S", "space_group": "Cmc2_1", "property": "piezoelectric response", "method": {"name": "r²SCAN+rVV10, from the Berry phases and stresses of strained cells, the Born charges and the vibrations at Γ, at 0 K, with the response to a field in r²SCAN", "program": "dft", "known_error": "In our tests of r²SCAN on three crystals like wurtzite, d₃₃ was 2 to 20% from the measured one, and a soft crystal's coefficients, or those whose electrons' and atoms' parts largely cancel, can be much further off."}, "notes": ["The coefficients are the independent ones of one domain, in Voigt's notation, with x along a and y in the plane of a and b. e is for a held strain, and d for a free crystal. Both change sign in the inverted crystal.", "The remaining notes are on the crystal's structure and ground state.", "The gap in r²SCAN+rVV10 is typically 20 to 30% too narrow, by our tests."], "structure": {"cell": {"a": 4.279, "b": 17.675, "c": 7.38}, "sites": [["La", "4a", 0, 0.0532, 0], ["La", "4a", 0, 0.3154, 0.029], ["Se", "4a", 0, 0.3082, 0.4695], ["Se", "4a", 0, 0.4671, 0.2047], ["S", "4a", 0, 0.1095, 0.3643]], "relaxed_in": "r²SCAN+rVV10", "starting_structure": "a calculated one from the Alexandria database"}, "values": {"largest_longitudinal_e_C_per_m2": 0.37, "largest_longitudinal_d_pC_per_N": 11.7, "largest_shear_d_pC_per_N": 16.2, "size_of_hydrostatic_d_pC_per_N": 1.6, "largest_longitudinal_g_mV_m_per_N": 65.9, "largest_thickness_coupling_k2_percent": 1.0, "largest_shear_thickness_coupling_k2_percent": 2.9, "largest_clamped_film_e31f_C_per_m2": 0.62, "largest_harvesting_figure_GPa": 2.3, "e_C_per_m2": {"e15": -0.1, "e24": -0.05, "e31": -0.37, "e32": -0.02, "e33": 0.37}, "d_pC_per_N": {"d15": -3.0, "d24": -2.3, "d31": -8.5, "d32": -1.6, "d33": 11.7}, "elastic_constants_GPa": {"C11": 108, "C12": 41.4, "C13": 53.2, "C22": 98.0, "C23": 42.2, "C33": 76.2, "C44": 22.8, "C55": 34.1, "C66": 28.4}}, "ground_state": {"method": "r²SCAN+rVV10", "program": "dft", "energy_above_hull_meV_per_atom": 80, "magnetic_order": "none"}, "notes_on_the_results": {"notes": ["The longitudinal e is largest in size along c, at +0.37 C/m². Of that, −0.34 comes from the electrons with the atoms held, and +0.71 from the atoms' shifts.", "A plate's most nearly longitudinal thickness vibration has a coupling k² of up to 1.0%, with the plate's normal along c. Along it, the static permittivity with the cell held is 19.3, and the stiffness against stretching is 76 GPa. A shear thickness vibration's k² is up to 2.9%, with the normal along (x, y, z) = (0.55, 0.00, 0.84). Its motion is along (x, y, z) = (0.74, 0.00, −0.67), with an e of 0.31 C/m² in size and a stiffness at zero field of 19.8 GPa. The static permittivity along that normal is 18.5.", "In a film that its substrate holds in the plane, the transverse coefficient e₃₁,f, which is the charge on its faces for a stretch in the plane, is up to 0.62 C/m² in size, with the film's normal along c. With that normal, e₃₁,f is −0.62 C/m² for a stretch along (x, y, z) = (1.00, 0.00, 0.00), against −0.23 for one across that. Of the −0.62, +0.64 comes from the electrons with the atoms held, and −1.26 from the atoms' shifts. The harvesting figure e₃₁,f²/ε is up to 2.3 GPa, with the normal along c, where the film's relative permittivity is 19.5.", "In size, the largest longitudinal d is 11.7 pC/N, along c. The largest voltage coefficient g of a plate with electrodes on its faces, which is d over the free crystal's permittivity, both along its normal, is 65.9 mV m/N, along c. The largest shear coefficient of any cut is 16.2 pC/N in size, with the field along (x, y, z) = (0.56, 0.00, 0.83), and the shear in a plane that contains the field. The hydrostatic coefficient, which is the polarisation that an equal pressure on all sides gives, is 1.6 pC/N in size. For a field along the polar axis, in whichever sense gives the larger result, the least of the three principal strain coefficients is −8.5 pC/N."]}, "run_times": {"this_property": ["r²SCAN+rVV10 finite-difference Γ-point phonons with their ground state (10 atoms, 120 k-points): 78 s on 16 vCPUs (AMD EPYC).", "r²SCAN DFPT permittivity and Born charges with their ground state (10 atoms, 120 k-points, further k-points of its own for the field's response): 27 s on 16 vCPUs (AMD EPYC).", "r²SCAN+rVV10 single point with Berry-phase polarisation, 7 runs (10 atoms, 320 k-points): 13 to 19 s each on 16 vCPUs (AMD EPYC), summing to 1.8 min.", "Together these used 57 vCPU-minutes."]}}